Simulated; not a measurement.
{"formula": "Tl3PaPu2Se6", "space_group": "C2/m", "property": "relaxed structure and formation energy", "method": {"name": "r²SCAN+rVV10", "program": "dft", "known_error": "On compounds of Pa to Cm in our tests, with or without rVV10, it missed over 50 measured formation enthalpies by 0.07 to 0.08 eV per atom and 147 volumes by 2.2% on average."}, "notes": ["One compound that might be among its lowest competing phases, PaPu₂Se₅ (structure by analogy, space group Pnma, with 32 atoms in its primitive cell), went uncalculated, so the energy above the hull may be too low.", "A learned potential took the relaxation's first steps, and DFT finished it. No distortion of lower symmetry was looked for, except any that an order of spins or orbitals brings, so the crystal may be unstable against one.", "The values with spin–orbit coupling rest on a further run, with no atom moved and the spins started along c. All the others leave it out. With Pa to Cm we haven't tested the coupling's effect on the formation energy against measurement, and it can differ much between functionals and between programs.", "The hull is built from a list of measured and predicted phases of these elements, in the same method. Most of those were relaxed by a learned potential and then loosely by DFT, which in a few left the potential's cell as it was.", "In our tests the cohesive energies of Th to Cm missed by up to 1 eV per atom.", "Without spin–orbit coupling, which lowers free atoms of Tl, Pb, Bi and Po, the cohesive energy is too high.", "The density takes Pu's mass number as 244.", "The states at the Fermi level are averaged over about 0.1 eV.", "A label such as Tl1 counts that element's sites, in the structure's order.", "Our list of phases has no other structure of this formula, so none was compared.", "Few compounds of Pa have been made, so a missing competing phase is likelier than usual.", "A partly filled 5f shell has several states in r²SCAN, and a calculation can end in one that is up to 0.1 eV per atom above the lowest, with another gap and another ranking of the magnetic orders.", "The moments on protactinium and plutonium are the spins alone, without the orbital moment, which opposes the spin and is usually as large or larger. The real moments on protactinium and plutonium, and their order, may be quite different, or they may vanish. With five 5f electrons plutonium's real moment is about 1 μB at most, and with six it is zero, so a larger spin here doesn't mean a larger real moment.", "Protactinium and plutonium have no stable isotopes, so this crystal is radioactive.", "r²SCAN puts the filled 5f levels of protactinium and plutonium too high and the empty ones too low, which can close a gap, and then makes its magnetic order unreliable.", "r²SCAN+rVV10 can give a metal moments that are too large, or that the real one lacks, and can choose the wrong order."], "caution": "Some of these results are doubtful; see the notes after them.", "structure": {"cell": {"a": 7.353, "b": 12.802, "c": 8.037, "beta": 107.91}, "sites": [["Tl", "2a", 0, 0, 0], ["Tl", "4g", 0, 0.3311, 0], ["Pa", "2d", 0, 0.5, 0.5], ["Pu", "4h", 0, 0.1665, 0.5], ["Se", "4i", 0.2451, 0, 0.7108], ["Se", "8j", 0.2314, 0.338, 0.7091]], "relaxed_in": "r²SCAN+rVV10", "before_relaxation": {"source": "a calculated one from the Alexandria database", "space_group": "C2/m", "cell": {"a": 7.338, "b": 12.703, "c": 8.141, "beta": 107.43}, "sites": [["Tl", "2a", 0, 0, 0], ["Tl", "4g", 0, 0.331, 0], ["Pa", "2d", 0, 0.5, 0.5], ["Pu", "4h", 0, 0.1663, 0.5], ["Se", "4i", 0.2455, 0, 0.7062], ["Se", "8j", 0.2295, 0.3382, 0.7034]]}}, "values": {"formation_energy_eV_per_atom": -1.329, "energy_above_hull_meV_per_atom": 23, "cohesive_energy_eV_per_atom": 4.46, "band_gap_eV": 0.0, "states_at_fermi_level_per_eV_per_atom": 0.69, "unenhanced_sommerfeld_coefficient_mJ_per_K2_per_mol_of_atoms": 1.63, "density_g_per_cm3": 8.33, "volume_Å3_per_atom": 29.99, "magnetic_order": "ferromagnetic", "kind_of_order_is_decided_in_this_method": true, "net_moment_μB_per_formula_unit": 12.0, "formation_energy_with_spin_orbit_eV_per_atom": -1.27, "band_gap_with_spin_orbit_eV": 0.0, "states_at_fermi_level_with_spin_orbit_per_eV_per_atom": 0.67, "dimensions_of_bonding": 3, "is_polar": false, "nearest_neighbours_Å": {"Pa–Se": 2.87, "Pu–Se": 2.96, "Tl–Se": 3.29}, "neighbours": {"Tl1": "6 Se (4 at 3.29 and 2 at 3.35 Å) [TlSe₆ octahedron, angles 78 to 102°]", "Tl2": "6 Se (2 at 3.29, 2 at 3.30 and 2 at 3.35 Å) [TlSe₆ octahedron, angles 78 to 101°]", "Pa": "6 Se (4 at 2.87 and 2 at 2.89 Å) [PaSe₆ octahedron]", "Pu": "6 Se at 2.96 Å [PuSe₆ octahedron, angles 84 to 94°]", "Se1": "1 Pa at 2.89 Å, 2 Pu at 2.96 Å and 3 Tl (2 at 3.30 and 1 at 3.35 Å)", "Se2": "1 Pa at 2.87 Å, 2 Pu at 2.96 Å and 3 Tl (2 at 3.29 and 1 at 3.35 Å)"}, "lowest_mixture_of_other_formulas": [{"formula": "Pu3Se4", "space_group": "I-43d", "share_of_atoms": 0.389, "formation_energy_eV_per_atom": -1.984, "structure_is_from": "the Materials Project"}, {"formula": "Tl2PaSe3", "space_group": "Fddd", "share_of_atoms": 0.333, "formation_energy_eV_per_atom": -1.08, "structure_is_from": "Alexandria"}, {"formula": "Tl4PaSe4", "space_group": "C2/m", "share_of_atoms": 0.25, "formation_energy_eV_per_atom": -0.884, "structure_is_from": "Alexandria"}, {"formula": "Tl", "share_of_atoms": 0.028}], "energy_above_that_mixture_meV_per_atom": 23}, "notes_on_the_results": {"notes": ["Through its 6 Se, each Tl shares edges with 6 Tl, 2 Pa and 4 Pu, and corners with 2 Pa and 4 Pu. Through its 6 Se, Pa shares edges with 6 Tl and 6 Pu, and corners with 6 Tl. Through its 6 Se, Pu shares edges with 6 Tl, 3 Pa and 3 Pu, and corners with 6 Tl.", "The formation energy is relative to hcp Tl, tetragonal Pa, distorted δ-Pu (not its usual form, antiferromagnetic in r²SCAN+rVV10, unlike the real metal) and trigonal Se."]}, "run_times": {"relaxation_and_ground_state": ["The learned potential PET-OMat, first guess at the structure, which DFT may not use (12 atoms): 10 s on 4 vCPUs (AMD EPYC).", "r²SCAN+rVV10 single point (12 atoms, 24 k-points, spin-polarised): 2.3 min on 4 vCPUs (Intel Xeon).", "r²SCAN+rVV10 single point, 12 runs (spin-polarised, light settings): from 93 s (12 atoms, 135 k-points) to 15 min (12 atoms, 180 k-points) on 16 vCPUs (Intel Xeon), summing to 89 min.", "r²SCAN+rVV10 single point, 12 runs (24 atoms, spin-polarised): from 8.3 min (80 k-points, light settings) to 46 min (90 k-points, light settings) on 32 vCPUs, summing to 4.4 h.", "r²SCAN+rVV10 relaxation, with its SCF unconverged, 3 runs (spin-polarised): from 4.7 min (12 atoms, 294 k-points) to 12 min (12 atoms, 5×5×5 k-mesh, 2 steps) on 16 vCPUs, summing to 25 min.", "r²SCAN+rVV10 relaxation, 3 runs (spin-polarised): from 23 min (12 atoms, 5×5×5 k-mesh, 9 steps) to 1.7 h (24 atoms, 147 k-points, 5 steps) on 32 vCPUs (Intel Xeon), summing to 2.6 h.", "r²SCAN+rVV10 single point, with its SCF unconverged (24 atoms, 81 k-points, spin-polarised, light settings): 9.5 min on 16 vCPUs (Intel Xeon).", "r²SCAN+rVV10 single point with band energies (12 atoms, 294 k-points, bands at 215 k-points, spin-polarised): 23 min on 16 vCPUs (Intel Xeon).", "r²SCAN+rVV10 single point with band energies (12 atoms, 294 k-points, bands at 22 k-points, spin-polarised): 6.3 min on 32 vCPUs (AMD EPYC).", "r²SCAN+rVV10 single point with density of states (12 atoms, 4×4×4 k-mesh, 8×8×8 k-mesh for the density of states, spin-polarised): 2.4 min on 16 vCPUs (AMD EPYC).", "r²SCAN+rVV10+SOC single point with density of states (12 atoms, 4×4×4 k-mesh, 8×8×8 k-mesh for the density of states): 14 min on 16 vCPUs (Intel Xeon).", "Together these used 270 vCPU-hours."]}}